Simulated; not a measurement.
{"formula": "Ca5(BO3)3F", "space_group": "Cm", "property": "point defect", "of": {"defect": "Er on Ca's site", "site": ["Ca", "4b", 0.112, 0.3824, 0.2933]}, "method": {"name": "r²SCAN supercell at one k-point, searched from several starting structures in PBEsol, corrected for its size, and set against HSE06's band edges, with the 4f electrons of Er held in the core, as many as Er³⁺ has", "program": "VASP 6.6.1, with our DFT code for the band edges and the permittivity, and pydefect 0.10.1 for the correction", "known_error": "This sort of defect wasn't checked systematically, but donors' levels deeper than 0.1 eV were 0.4 eV from measured ones on average, and anion vacancies' 0.6 eV; any level at which the 4f shell of Er gains or loses an electron is missing, and so is any charge that needs one; formation energies were 0.5 eV off for Schottky and Frenkel pairs, nearly all in halides, and a like calculation of neutral oxygen vacancies was 0.8 eV off."}, "notes": ["The 4f electrons of Er are held in the core, so any band edge, level or trapping that they would bring is left out.", "The remaining notes are on the crystal's structure and ground state.", "The gap in r²SCAN is typically 20 to 30% too narrow, by our tests."], "caution": "Some of these results are doubtful; see the notes after them.", "structure": {"cell": {"a": 8.122, "b": 16.041, "c": 3.534, "beta": 100.77}, "sites": [["Ca", "2a", 0, 0, 0], ["Ca", "4b", 0.112, 0.3824, 0.2933], ["Ca", "4b", 0.235, 0.1783, 0.6357], ["B", "2a", 0.3542, 0, 0.6758], ["B", "4b", 0.4194, 0.304, 0.0495], ["O", "2a", 0.1822, 0, 0.5869], ["O", "4b", 0.0569, 0.1453, 0.06], ["O", "4b", 0.2639, 0.3272, 0.8476], ["O", "4b", 0.4321, 0.2282, 0.2368], ["O", "4b", 0.4413, 0.0742, 0.7212], ["F", "2a", 0.7952, 0, 0.3928]], "relaxed_in": "r²SCAN", "starting_structure": "a measured one from the Crystallography Open Database"}, "values": {"host_band_gap_eV": 6.04, "stable_charges": null, "transition_levels": [{"charges": "+1/0", "above_valence_band_eV": null, "below_conduction_band_eV": null}, {"charges": "0/-1", "above_valence_band_eV": null, "below_conduction_band_eV": null}], "formation_energy_with_fermi_level_at_valence_band_top_eV": {"+1": -3.53, "0": null, "-1": 7.13}, "formation_energy_with_fermi_level_in_mid_gap_eV": -0.51, "growth_for_these_energies": {"favours_the_defect": "most", "chemical_potentials_from_elements_at_0_K_eV": {"Er": -3.16, "Ca": -2.24}, "in_equilibrium_with": ["solid Ca₃(BO₃)₂ from the Materials Project", "solid CaB₆ from the Materials Project", "solid ErBO₃ from the Materials Project", "solid CaErO(BO₃) (structure by analogy)"]}, "unpaired_electrons_outside_4f_shells": {"+1": 0, "0": 1, "-1": 0}}, "ground_state": {"method": "r²SCAN", "program": "our DFT code", "energy_above_hull_meV_per_atom": 4, "magnetic_order": "none"}, "notes_on_the_results": {"notes": ["Charges from +1 to −1 were calculated, in a supercell of 72 atoms whose images lie 9.7 Å apart. There, at one mean-value k-point, away from Γ, VASP relaxed 13 defect structures with PBEsol, and then, with r²SCAN, the best at each charge that the defect held. A relaxation stops, often at its first step in the second functional, once it is predicted to gain under 4 meV more in the first or 8 meV in the second, and that gain is counted. One that runs out of steps may have up to 50 meV left. The size correction (after Kumagai and Oba) uses a static permittivity of 7.2 to 14.9 by axis. Of three sites it is on the one that is lowest at a charge of +1, by 0.00 and 0.26 eV in PBEsol. Its other charges were started only there, and on another site its levels may differ.", "Aligned by the mean electrostatic potential, HSE06's valence-band top lies 0.81 eV below r²SCAN's, and its conduction-band bottom 0.34 eV above r²SCAN's, whose gap is 4.90 eV with the supercell's settings. Unless it is said below, a deep level stays put while those edges move, so its depth changes by that edge's shift.", "The charges' crossing (+1/−1) lies 5.33 eV above the valence-band top.", "At a charge of +1, it has 5 O at 2.17 to 2.22 Å and 1 F at 2.32 Å, where Ca had 5 O at 2.28 to 2.35 Å and 1 F at 2.39 Å. At a charge of −1, it has 5 O at 2.19 to 2.35 Å and 1 F at 2.32 Å, where Ca had 5 O at 2.28 to 2.35 Å and 1 F at 2.39 Å. At a charge of 0 the defect has the localised electron. 31% of its orbital is on one Er, with 14% on one B, 27% in all on three O and 7% on one Ca nearby. The Er's 5 bonds to O, of 2.17 to 2.22 Å, lengthen by between 0.02 and 0.07 Å, and its bond to F, of 2.32 Å, lengthens by 0.01 Å. The Er moves 0.19 Å relative to those neighbours.", "These energies put the crystal 4 meV per atom above its competing phases of other formulas, which is within the functional's error, so it is taken as level with them, which narrows the chemical potentials' range or fixes them.", "The following capture's numbers are only for information, and aren't settled, since the energy of one of its two charges isn't. At a charge of 0 the defect can capture a hole from the valence-band top, which frees 4.92 eV. The atoms then move, by 3.9 amu^½ Å in mass-weighted distance, and give 1.85 eV to phonons, so the emission peaks at 3.07 eV. Of that relaxation, 0.46 eV is the correction for the cell's size, mostly for the ions' polarisation beyond it. The motion and its forces are only those within the cell. By the forces that set off that motion, the phonons' mean energy is 85 meV, and so the Huang–Rhys factor is 22. That makes the band 0.93 eV wide at half its height in the cold, and 0.97 eV at 300 K. The two states' parabolas cross 1.3 eV up, which is the classical barrier to capture without light. Any error in HSE06's gap passes into these energies.", "At a charge of 0 the electron settles deeply on Er, whose empty d levels r²SCAN may put far too low, so that charge's energy and levels aren't settled.", "These numbers aren't settled, and are only for information. The charges that came out stable are +1, 0 and −1. With the Fermi level at the valence-band top, the formation energy came out at 1.39 eV at a charge of 0. A localised carrier's energy is from an orbital of the distorted cell without it, and moves with its band edge from r²SCAN to HSE06. Counted from the valence-band top, the runs put the level (+1/0) at 4.92 eV and the level (0/−1) at 5.74 eV.", "F₂ and O₂ are taken as no richer than at 1000 K and 1 bar, and all else is at 0 K. With the Fermi level less than 3.53 eV above the valence-band top its energy is below zero, so it would form until it had pushed the Fermi level back.", "Only the nearest neighbours are listed, so longer bonds may be left out. HSE06 often makes so wide a gap too narrow, by a few tenths of an eV or, in the widest, by over 2 eV, so levels may lie further from one edge or both than is given, and one just inside the true gap may be missed. The edges' error also passes into the formation energies of charged states, and of those with a shallow or localised carrier."]}, "run_times": {"this_property": ["Our DFT code, r²SCAN single point (18 atoms, 48 k-points): 20 s on 4 vCPUs (Intel Xeon).", "Our DFT code, HSE06 single point with band energies (18 atoms, 24 k-points, bands at 1 k-point): 33 s on 16 vCPUs (AMD EPYC).", "Our DFT code, r²SCAN single point with band energies (18 atoms, 81 k-points, bands at 4 k-points): 35 s on 4 vCPUs (Intel Xeon).", "Our DFT code, r²SCAN DFPT Γ-point phonons, permittivity and Born charges with their ground state (18 atoms, 48 k-points, further k-points of its own for the field's response): 5 s on one H100 GPU.", "pydefect, finite-size charge corrections, 20 runs: 2 to 5 s each on 4 vCPUs, summing to 53 s.", "Its runs, timed or not, include those on the perfect crystal, and any on an element, but not those behind its hull of competing phases."]}}